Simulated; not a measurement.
{"formula": "AgBiF4", "space_group": "P4/mmm", "property": "self-trapping of a carrier as a small polaron", "of": {"carrier": "electron"}, "method": {"name": "r²SCAN supercell at one k-point, searched from several distortions in PBEsol, with the carrier's self-interaction avoided by taking its energy from an orbital of the distorted, neutral cell and its forces from a run with a twentieth of it, and corrected for the cell's size", "program": "VASP 6.6.1, with our DFT code for the permittivities, and pydefect 0.10.1 for the correction", "known_error": "In 34 cases in oxides and halides, of which only three were free holes, it agreed with measurement on whether a carrier traps itself."}, "notes": ["A starting distortion around a single atom was calculated for Bi and Ag, and for no other element.", "The values leave out spin–orbit coupling.", "The remaining notes are on the crystal's structure and ground state.", "r²SCAN puts Cu's and Ag's filled d levels too high, so such a compound's gap is typically 1 to 2 eV too narrow, and can close.", "With spin–orbit coupling a gap in r²SCAN is usually too narrow, so it needn't be nearer the real one than the gap without."], "caution": "Some of these results are doubtful; see the notes after them.", "structure": {"cell": {"a": 3.957, "c": 5.816}, "sites": [["Ag", "1a", 0, 0, 0], ["Bi", "1d", 0.5, 0.5, 0.5], ["F", "4i", 0, 0.5, 0.2734]], "relaxed_in": "r²SCAN", "starting_structure": "a calculated one, made by putting other elements into a structure from the Materials Project or the Crystallography Open Database and relaxing it with the learned potential PET-OMat"}, "values": {"trapping_energy_eV": 0.0}, "ground_state": {"method": "r²SCAN", "program": "our DFT code", "energy_above_hull_meV_per_atom": 19, "magnetic_order": "none"}, "notes_on_the_results": {"notes": ["The supercell has 48 atoms, and its images lie 9.8 Å apart. In that cell, at one mean-value k-point, away from Γ, VASP relaxed three starting distortions with PBEsol, in which none bound the electron, and then the likeliest of them with r²SCAN. In r²SCAN, at that k-point, the undistorted cell's lowest empty orbital is 69% on Bi, 16% on F and 15% on Ag, counting only what lies within spheres about the atoms, which would miss much of it if it is s-like.", "No self-trapped electron was found. Held on a single Bi (one with 8 F neighbours), it costs 0.02 eV more than a free electron at the conduction-band bottom, and is on the verge of spreading out. So the trapping energy is given as 0, though that cost is within this method's error. A large polaron, wider than the cell, isn't ruled out."]}, "run_times": {"this_property": ["Our DFT code, r²SCAN single point, 2 runs (6 atoms): 4 s (96 k-points) and 6 s (392 k-points) on 4 vCPUs (AMD EPYC).", "Our DFT code, r²SCAN DFPT Γ-point phonons, permittivity and Born charges with their ground state (6 atoms, 150 k-points, further k-points of its own for the field's response): 51 s on 4 vCPUs (Intel Xeon).", "pydefect, finite-size charge corrections: 3 s on 4 vCPUs (Intel Xeon)."]}}